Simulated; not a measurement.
{"formula": "Ca3LaAs3", "space_group": "P2_13", "property": "band gap", "method": {"name": "HSE06, without phonons or spin–orbit coupling, but for the values that name the coupling", "program": "dft", "known_error": "In our tests on 150 semiconductors to which it gave 1 to 4 eV, HSE06 missed the measured gap by 0.3 eV on average, and was up to about 1 eV too narrow in ionic ones."}, "notes": ["HSE06's band edges were sought on its k-mesh, at points where the ground state's bands lie at or near their edges, and where its own levels pointed to a narrower gap. So a place that symmetry doesn't fix is usually taken from those bands, and is only rough.", "In our tests on 16 gaps under 4 eV, HSE06 with the coupling was 0.2 eV narrower than measured on average, and it can be 1 eV narrower in an ionic crystal.", "Coordinates of k are in the reciprocal axes of the conventional cell."], "structure": {"cell": {"a": 9.005}, "sites": [["Ca", "4a", 0.0665, 0.0665, 0.0665], ["Ca", "4a", 0.5704, 0.5704, 0.5704], ["Ca", "4a", 0.8146, 0.8146, 0.8146], ["La", "4a", 0.3165, 0.3165, 0.3165], ["As", "12b", 0.0006, 0.7499, 0.1237]], "relaxed_in": "r²SCAN+rVV10", "starting_structure": "a calculated one from the Alexandria database"}, "values": {"band_gap_eV": 1.68, "gap_type": "indirect, but nearly direct", "valence_top_at": "Γ", "conduction_bottom_at": "near k = (0.33, 0, 0)", "least_direct_gap_eV": 1.69, "least_direct_gap_at": "Γ", "band_gap_with_spin_orbit_eV": 1.6}, "ground_state": {"method": "r²SCAN+rVV10", "program": "dft", "energy_above_hull_meV_per_atom": 0, "band_gap_eV": 1.41, "magnetic_order": "none"}, "notes_on_the_results": {"notes": ["At their nearest, the two edges' k-points lie 0.23 Å⁻¹ apart.", "The gap with spin–orbit coupling is HSE06's, less the 0.08 eV that the coupling takes from the gap in r²SCAN on this structure."]}, "run_times": {"this_property": ["HSE06 single point with band energies, 2 runs (28 atoms, 3×3×3 k-mesh): 36 s (bands at 1 k-point) and 49 s (bands at 3 k-points) on 32 vCPUs (AMD EPYC).", "r²SCAN single point, 2 runs (28 atoms): 23 s (3×3×3 k-mesh) and 38 s (54 k-points) on 4 vCPUs (AMD EPYC).", "r²SCAN single point with band energies (28 atoms, 3×3×3 k-mesh, bands at 31 k-points): 37 s on 16 vCPUs (AMD EPYC).", "r²SCAN single point with band energies (28 atoms, 3×3×3 k-mesh, bands at 3 k-points): 31 s on 4 vCPUs (AMD EPYC).", "r²SCAN+SOC single point with band energies (28 atoms, 3×3×3 k-mesh, with a search for the band edges over many further k-points): 3.4 min on 16 vCPUs (AMD EPYC).", "Together these used 1.9 vCPU-hours.", "Of these, the runs added for a study of the band edges with spin–orbit coupling (methods run: r²SCAN, r²SCAN+SOC) used 70 vCPU-minutes.", "A calculation may also rest on runs that weren't added for it."]}}